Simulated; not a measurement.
{"subject": "Diffusion of one Pt adatom on Ir(111) under 1.5% of biaxial compression", "series": ["Adatoms on Ir(111) under 1.5% of biaxial compression, in which the adatom changes", "Pt adatoms on Ir(111), under strain, in which the biaxial strain changes"], "substrate": "The cell has Ir₆₄ and one adatom, in 10.68 × 10.68 Å at 60°, and is 22.1 Å high. It was cut from the fcc crystal (a = 3.834 Å in r²SCAN+rVV10), with close-packed rows along x, and its lowest 32 atoms are held. The clean slab was relaxed in each semilocal method, also from one random shake, which found nothing lower by over 0.02 eV. No other reconstruction was tried, whatever the real face does.", "method": {"r²SCAN+rVV10": "Plane-wave PAW in the DFT code, with a cutoff of 570 eV (the middle of a smooth one), 3 × 3 k-points centred on Γ, Gaussian smearing of 0.15 eV extrapolated to zero, and a dipole correction. Sites and saddles were run without spin, unless a test of each found a lower magnetic state. Each site and saddle is converged to 0.03 eV/Å on DFT's own forces, and each saddle's DFT curvature along its path is negative or nearly zero, unless a doubt says otherwise. Forces had an SCF tolerance of 1e-6 eV an atom, which is looser than the default. Each energy had the default, and the program's search for lower electronic states.", "PBEsol": "Converged in the same way at its own lattice constant (-0.1%), with a cutoff of 420 eV. Its points began at r²SCAN+rVV10's, and it had no search of its own for other sites or paths.", "RPBE": "Converged in the same way at its own lattice constant (+1.4%), with a cutoff of 420 eV. Its points began at r²SCAN+rVV10's, and it had no search of its own for other sites or paths.", "search": "The learned potential PET-MAD-S v1.6.0, corrected to this case's 12 r²SCAN+rVV10 points, proposed the structures. From 6 unlike places it found 2 sites and traced 2 paths between sites, and 4 exchanges with one surface atom, of which DFT followed the lowest if it came within about 0.6 eV of the hops. Every energy here is DFT's, but which sites a saddle joins, and the stability of each point in other directions, rest on that corrected potential. An exchange that DFT didn't follow can still end far below the adatom's lowest site.", "left_out": "The energies have no zero-point or thermal part, and no spin–orbit coupling. The cell is neutral, and the surface has no defects but those named."}, "known_errors": ["No measurement on a strained, capped, alloyed or partly covered metal was compared. Against 87 measured barriers on flat faces, mostly of metals, r²SCAN+rVV10's median error is 26% (0.08 eV), more often too high than too low, which misses our mark of 20%. Between cases that share an adatom or a substrate and differ by over 0.1 eV, it has the right order in 169 of 186 pairs, with a mean error of 47% of the mean difference. The measurements have errors too, and those of different laboratories sometimes differ severalfold. On the 67 that all three have, the median errors are 25% in r²SCAN+rVV10, 26% in PBEsol and 19% in RPBE.", "Against 26 measured adsorption energies of metal atoms, nearly all on metals, r²SCAN+rVV10's median error is 26% (0.53 eV; always guessing the measured median gives 15%), and it binds too strongly in 21. That misses our mark of 10%.", "A harder search from other starts, begun on another potential, was made for 24 random cases of this sort. It changed none of 31 barriers by over 0.03 eV, and 2 more had a value in only one of the searches. Rearranged structures are only met by chance, and it met one over 0.1 eV below the usual search's lowest in 1 of those cases. In one its lowest site was 1.6 eV (20%) higher.", "In 15 random cases on flat metals, two more layers with a finer k-mesh and more vacuum changed barriers by a mean of 0.01 eV (2% of their mean size) and at most 0.03 eV, and adsorption energies by a mean of 0.04 eV (1% or less of their mean size) and at most 0.14 eV. In 1 case the larger cell gave no barrier. In one more the two cells' lowest sites were unlike structures, 2.8 eV apart.", "In 11 random cases on flat metals, a wider cell changed barriers by a mean of 0.01 eV (3% of their mean size) and at most 0.07 eV, and adsorption energies by a mean of 0.04 eV (1% of their mean size) and at most 0.11 eV. In one more the two cells' lowest sites were unlike structures, 1.1 eV apart."], "meanings": "An adsorption energy is from the clean slab and the free atom, and is negative where the atom binds. A barrier for hopping is the highest saddle on the lowest route that was found from the adatom's lowest site to a copy of it, less that site's energy. A structure counts as rearranged, and not as a site, if an atom of the slab has left its place, or if the adatom lies over 2 Å below where it would touch the slab from above (by covalent radii).", "energies_eV": {"barrier for hopping, in the easiest direction": {"r²SCAN+rVV10": 0.289, "PBEsol": 0.273, "RPBE": 0.25}, "adsorption energy": {"r²SCAN+rVV10": -5.143, "PBEsol": -5.358, "RPBE": -4.193}}, "agreement_between_methods": ["The barrier for hopping spans 0.039 eV among these 3 methods, or 14% of their mean size.", "The adsorption energy spans 1.165 eV among these 3 methods, or 24% of their mean size.", "They agree on the sign of each energy that more than one of them gives."], "rates_per_second": {"about": "At 25, 100, 250 and 400 °C, for crossing one copy of that saddle from the site that its barrier counts from, by transition-state theory with no tunnelling or recrossing. Every method takes r²SCAN+rVV10's prefactors, which treat the adatom alone, on a held slab, as a quantum harmonic oscillator. The prefactors haven't been checked against measurements, and an error of 0.1 eV in a barrier changes a rate 49-fold at 25 °C and 5.6-fold at 400 °C.", "hopping, in the easiest direction": {"prefactor": "1.7e12, 1.7e12, 1.7e12, 1.7e12 (from vibrations of 2.1, 2.1 and 4.7 THz at the site, and 2.5 and 4.7 THz across the saddle)", "r²SCAN+rVV10": "2.2e7, 2.1e8, 2.8e9, 1.2e10", "PBEsol": "4.1e7, 3.5e8, 3.9e9, 1.5e10", "RPBE": "1.0e8, 7.1e8, 6.6e9, 2.3e10", "fastest_over_slowest": "4.6, 3.4, 2.4, 2"}}, "routes_in_r²SCAN+rVV10": {"barrier for hopping, in the easiest direction": "Routes of this height span the whole plane. On the corrected potential one of them has 2 moves, of 1.5 and 1.5 Å, and advances by (-1.3, 2.3) Å."}, "sites_and_saddles_in_r²SCAN+rVV10": {"lowest site": {"place": "an fcc hollow (above no atom of the second layer)", "nearest_neighbours_A": "3 Ir at 2.56", "height_over_the_clean_slab's_outermost_atom_A": 2.06, "most_displaced_atom_of_the_slab": "Ir, by 0.04 Å", "adatom's_Bader_charge_e": -0.14, "adatom's_Hirshfeld_moment_muB": 0.0, "change_in_the_work_function_eV": -0.47, "atoms_around_the_adatom_A": "Pt 0.00 0.00 0.00; Ir 0.00 1.57 -2.03; Ir 1.36 -0.78 -2.03; Ir -1.36 -0.78 -2.03; Ir -2.69 1.55 -2.06; Ir 2.69 1.55 -2.06; Ir 0.00 -3.10 -2.06"}, "saddle of the hop": {"energy_over_the_lowest_site_eV": 0.289, "place": "a bridge", "nearest_neighbours_A": "2 Ir at 2.49", "height_over_the_clean_slab's_outermost_atom_A": 2.08, "most_displaced_atom_of_the_slab": "Ir, by 0.05 Å", "adatom's_Bader_charge_e": -0.14, "adatom's_Hirshfeld_moment_muB": 0.0, "change_in_the_work_function_eV": -0.42, "adatom's_rough_share_of_the_motion_along_the_path": 0.96, "atoms_around_the_adatom_A": "Pt 0.00 0.00 0.00; Ir 1.38 0.05 -2.07; Ir -1.38 0.05 -2.07; Ir 0.00 -2.25 -2.04; Ir 0.00 2.36 -2.04; Ir 2.68 -2.28 -2.08; Ir -2.68 -2.28 -2.08; Ir 2.68 2.37 -2.08; Ir -2.68 2.37 -2.08"}, "other site 1": {"energy_over_the_lowest_site_eV": 0.084, "place": "an hcp hollow (above an atom of the second layer)", "nearest_neighbours_A": "3 Ir at 2.56", "height_over_the_clean_slab's_outermost_atom_A": 2.06, "most_displaced_atom_of_the_slab": "Ir, by 0.04 Å", "adatom's_Bader_charge_e": -0.14, "adatom's_Hirshfeld_moment_muB": 0.0, "change_in_the_work_function_eV": -0.46, "atoms_around_the_adatom_A": "Pt 0.00 0.00 0.00; Ir -1.36 0.78 -2.03; Ir 0.00 -1.57 -2.03; Ir 1.36 0.78 -2.03; Ir -2.69 -1.55 -2.06; Ir 0.00 3.10 -2.06; Ir 2.69 -1.55 -2.06"}}, "clean_surface": {"work_function_eV": {"r²SCAN+rVV10": 5.59, "PBEsol": 5.59, "RPBE": 5.32}, "top_layer's_d_band_centre_from_the_Fermi_level_eV": {"r²SCAN+rVV10": {"Ir": -2.44}}}, "free_atom": {"moment_muB": {"r²SCAN+rVV10": 2.0, "PBEsol": 2.0, "RPBE": 2.0}, "has_fractional_occupations_in": ["PBEsol"]}, "run_times": ["r²SCAN+rVV10 relaxation of a bulk metal in the DFT code (1 atoms): 12 s on 8 vCPUs (AMD EPYC).", "r²SCAN+rVV10 relaxation of a clean slab (64 atoms): 509 s on 16 vCPUs (AMD EPYC).", "search for sites and paths on the learned potential PET-MAD-S v1.6.0 (65 atoms): 247 s on 8 vCPUs (AMD EPYC).", "r²SCAN+rVV10 single points that steer the search in the DFT code, 3 runs (65 atoms): 10 to 18 s each on one H100.", "search for sites and paths on the learned potential PET-MAD-S v1.6.0, corrected to the DFT points so far, 3 runs (65 atoms): 97 to 394 s each on 8 vCPUs (AMD EPYC, Intel Xeon).", "r²SCAN+rVV10 points that settle a minimum, and its search for lower states, in the DFT code, 2 runs (65 atoms): 47 to 63 s each on one H100.", "r²SCAN+rVV10 points that settle a saddle, and its search for lower states, in the DFT code (65 atoms): 77 s on one H100.", "r²SCAN+rVV10 single point of a clean slab, with the search for lower states, in the DFT code (64 atoms): 495 s on 16 vCPUs (AMD EPYC).", "r²SCAN+rVV10 states of a free atom in the DFT code (1 atoms): 323 s on 8 vCPUs (AMD EPYC).", "r²SCAN+rVV10 single points for the adatom's vibrations in the DFT code, 2 runs (65 atoms): 26 to 30 s each on one H100.", "PBEsol relaxation of a bulk metal in the DFT code (1 atoms): 8 s on 8 vCPUs (AMD EPYC).", "PBEsol relaxation of a clean slab, 2 runs (64 atoms): 13 to 184 s each on 16 vCPUs (AMD EPYC).", "PBEsol single point of a clean slab, with the search for lower states, in the DFT code (64 atoms): 207 s on 16 vCPUs (AMD EPYC).", "PBEsol states of a free atom in the DFT code (1 atoms): 16 s on 8 vCPUs (AMD EPYC).", "PBEsol points that settle a minimum, and its search for lower states, in the DFT code, 2 runs (65 atoms): 26 to 27 s each on one H100.", "PBEsol points that settle a saddle, and its search for lower states, in the DFT code (65 atoms): 30 s on one H100.", "RPBE relaxation of a bulk metal in the DFT code (1 atoms): 9 s on 8 vCPUs (AMD EPYC).", "RPBE relaxation of a clean slab, 2 runs (64 atoms): 23 to 199 s each on 16 vCPUs (AMD EPYC, Intel Xeon).", "RPBE single point of a clean slab, with the search for lower states, in the DFT code (64 atoms): 252 s on 16 vCPUs (Intel Xeon).", "RPBE states of a free atom in the DFT code (1 atoms): 24 s on 8 vCPUs (AMD EPYC).", "RPBE points that settle a minimum, and its search for lower states, in the DFT code, 2 runs (65 atoms): 32 to 40 s each on one H100.", "RPBE points that settle a saddle, and its search for lower states, in the DFT code (65 atoms): 40 s on one H100."]}